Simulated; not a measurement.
{"formula": "K2CeSc2S6", "space_group": "C2/m", "property": "relaxed structure and formation energy", "method": {"name": "r²SCAN+rVV10", "program": "dft", "known_error": "On compounds with a large volume per atom in our tests, it missed measured formation enthalpies by 0.06 eV per atom and volumes by 1.7% on average. Its competing phases and elements may have used any of our builds. Put on one zero, their energies agreed within 0.13 meV per atom in nine of ten, but about one magnetic run in fifty ended in another state."}, "notes": ["A learned potential took the relaxation's first steps, and DFT finished it. No distortion of lower symmetry was looked for, except any that an order of spins or orbitals brings, so the crystal may be unstable against one.", "The hull is built from a list of measured and predicted phases of these elements, in the same method. Most of those were relaxed by a learned potential and then loosely by DFT, which in a few left the potential's cell as it was.", "In our tests the cohesive energies of 22 transition metals missed by 0.4 eV per atom on average, and a compound carries its elements' errors in proportion.", "A label such as S1 counts that element's sites, in the structure's order.", "The formation energy is relative to bcc K, fcc Ce, hcp Sc (ferromagnetic in r²SCAN+rVV10, unlike the real metal; the moments lower that metal by about 40 meV per Sc atom) and orthorhombic S₈.", "Our list of phases has no other structure of this formula, so none was compared.", "r²SCAN leaves the 4f electron of trivalent Ce at the Fermi level, which can make an insulator a metal. A partly filled 4f shell has several states in r²SCAN, and a calculation can end in one that is up to 0.1 eV per atom above the lowest.", "The gap in r²SCAN+rVV10 is typically 20 to 30% too narrow, by our tests."], "caution": "Some of these results are doubtful; see the notes after them.", "structure": {"cell": {"a": 6.645, "b": 11.596, "c": 7.7, "beta": 106.63}, "sites": [["K", "4g", 0, 0.1652, 0], ["Ce", "2c", 0, 0, 0.5], ["Sc", "4h", 0, 0.3333, 0.5], ["S", "4i", 0.2818, 0, 0.3061], ["S", "8j", 0.2356, 0.1733, 0.693]], "relaxed_in": "r²SCAN+rVV10", "before_relaxation": {"source": "a calculated one from the Alexandria database", "space_group": "C2/m", "cell": {"a": 6.686, "b": 11.672, "c": 7.834, "beta": 106.57}, "sites": [["K", "4g", 0, 0.1654, 0], ["Ce", "2c", 0, 0, 0.5], ["Sc", "4h", 0, 0.3331, 0.5], ["S", "4i", 0.2821, 0, 0.3097], ["S", "8j", 0.2345, 0.1734, 0.69]]}}, "values": {"formation_energy_eV_per_atom": -2.032, "energy_above_hull_meV_per_atom": 33, "cohesive_energy_eV_per_atom": 5.04, "band_gap_eV": 1.4, "gap_is_direct": false, "least_direct_gap_eV": 1.41, "density_g_per_cm3": 2.92, "volume_Å3_per_atom": 25.84, "magnetic_order": "none", "dimensions_of_bonding": 3, "is_polar": false, "nearest_neighbours_Å": {"Sc–S": 2.6, "Ce–S": 2.71, "K–S": 3.13}, "neighbours": {"K": "6 S (2 at 3.13 and 4 at 3.19 Å)", "Ce": "6 S at 2.71 Å [CeS₆ octahedron, angles 84 to 96°]", "Sc": "6 S (2 at 2.60 and 4 at 2.61 Å) [ScS₆ octahedron, angles 85 to 93°]", "S1": "2 Sc at 2.61 Å, 1 Ce at 2.71 Å and 2 K at 3.19 Å", "S2": "2 Sc at 2.60 and 2.61 Å, 1 Ce at 2.71 Å and 2 K at 3.13 and 3.19 Å"}, "shortest_distances_of_other_pairs_Å": {"K–K": 3.83, "Sc–Sc": 3.84, "Ce–Sc": 3.84}, "lowest_mixture_of_other_formulas": [{"formula": "KScS2", "space_group": "R-3m", "share_of_atoms": 0.643, "formation_energy_eV_per_atom": -2.056}, {"formula": "Ce3S5", "space_group": "Pnma", "share_of_atoms": 0.168, "formation_energy_eV_per_atom": -2.321, "structure_is_by_analogy": true}, {"formula": "KCe2S6", "space_group": "Immm", "share_of_atoms": 0.126, "formation_energy_eV_per_atom": -1.72, "structure_is_by_analogy": true}, {"formula": "KSc3S5", "space_group": "Pnma", "share_of_atoms": 0.063, "formation_energy_eV_per_atom": -2.159, "structure_is_by_analogy": true}], "energy_above_that_mixture_meV_per_atom": 33}, "notes_on_the_results": {"notes": ["Through its 6 S, Ce shares edges with 6 Sc. Through its 6 S, Sc shares edges with 3 Ce and 3 Sc. That count leaves out K.", "The relaxed crystal is itself among the listed phases, one from Alexandria.", "No moments survive from a start with parallel spins.", "The band gap is indirect, from Γ to the zone-boundary point k = (0.5, 0.5, −0.5). The least direct gap lies at Γ. Here k is in the reciprocal axes of the conventional cell.", "Its Ce comes out tetravalent, with no moment, which is doubtful in a compound without N, O, F or Cl: in our tests Ce was trivalent in all 30 such compounds that had a gap and a measured structure, though most of their formulas ask for that. So the real crystal, if it exists, may have moments on Ce, and then a narrower gap or none, whatever the method's usual error."]}, "run_times": {"relaxation_and_ground_state": ["The learned potential PET-MAD, first guess at the structure, which DFT may not use (11 atoms): 14 s on 4 vCPUs (Intel Xeon).", "r²SCAN+rVV10 single point (11 atoms, 40 k-points, spin-polarised): 25 s on 4 vCPUs (Intel Xeon).", "r²SCAN+rVV10 single point (11 atoms, 180 k-points): 7 s on 16 vCPUs (AMD EPYC).", "r²SCAN+rVV10 relaxation (11 atoms, 40 k-points, 4 steps): 10 s on 16 vCPUs (Intel Xeon).", "r²SCAN+rVV10 single point with band energies, 2 runs (11 atoms, 40 k-points): 5 s (bands at 93 k-points) and 11 s (bands at 49 k-points) on 16 vCPUs.", "Together these used 11 vCPU-minutes."]}}